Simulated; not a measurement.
{"formula": "CaPdIrO6", "space_group": "P-31c", "property": "lattice thermal conductivity", "of": {"temperature_K": 600}, "method": {"name": "the phonons' Boltzmann equation with three-phonon, four-phonon and isotope scattering but none by spins, and wave-like tunnelling between branches, on forces from r²SCAN", "program": "The DFT code, phono3py 4.13 and FourPhonon 1.3, with our own scripts for the force constants", "known_error": "In our test of r²SCAN near 300 K on 44 crystals that are bonded in three dimensions, it lay typically 13% above single crystals' measured values and 50% above polycrystals', and one in ten was off by a factor of 2. None of those was a metal or a magnet, or held hydrogen."}, "notes": ["The crystal is taken as perfectly ordered, and any mixing of its elements on one kind of site, as in a solid solution, would usually lower the conductivity, and greatly if their masses differ widely.", "The conductivity is a mean over directions, for the perfect lattice as it is at 0 K, whether or not that survives to this temperature.", "The force constants were fitted to the forces in 78 randomly displaced supercells, with Born charges found by perturbation theory with PBEsol+U, on the crystal as relaxed in that, with a U of 2.5 eV on Ir.", "The forces are those of the antiferromagnetic state that was calculated, at 0 K. Heat that the spins carry is left out, and so is their scattering of phonons. That scattering would lower the lattice's part, above all where the spins are disordered. In our test at 300 K, MnF₂, MnO and MnTe, and NiO and Fe₂O₃ with a U, came out at 0.7 to 1.4 times their measured conductivities, but Cr₂O₃ at 3.4 times.", "The strongest bonds set the cubic forces' share, which says little of a loosely held atom.", "The carriers' medians are weighted by the heat that each mode carries, and that of the free path needn't be the product of the other two. These medians follow whichever modes still carry the heat, so more scattering can raise them.", "The carriers' speed along a direction is only its part that way, and the figures that name no direction are of the mean.", "Branches are counted from the lowest at each wavevector.", "The phonons' mesh has 405 wavevectors, and a listed mode's share of the heat is that of all its equivalent wavevectors together. The modes nearest Γ also stand for the longer waves that the mesh misses, so their shares, and those of the lowest frequencies, depend on the mesh.", "Tunnelling between branches is in the conductivity, and is left out of the shares of the heat and of the medians.", "The heat capacity and the diffusivity too are the vibrations' alone.", "Wavevectors q are in the reciprocal axes of the conventional cell.", "The values leave out spin–orbit coupling.", "The remaining notes are on the crystal's structure and ground state.", "The magnetic orders were compared without spin–orbit coupling, which is strong on Ir, and can change which is lowest.", "r²SCAN can choose the wrong magnetic order, or give one to a crystal that really has none."], "caution": "The crystal's structure or ground state is in some doubt; see the notes after the results.", "values": {"conductivity_W_per_m_K": 4.7, "conductivity_by_axis_W_per_m_K": {"a": 6.0, "b": 6.0, "c": 2.1}, "isotopically_pure_conductivity_W_per_m_K": 4.7, "conductivity_in_100_nm_grains_W_per_m_K": 3.8, "conductivity_by_axis_within_one_100_nm_grain_W_per_m_K": {"a": 4.8, "b": 4.8, "c": 1.7}, "frequency_below_which_heat_is_carried_in_100_nm_grains_cm-1": {"50%": 90, "90%": 174}, "percent_of_heat_by_the_lowest_three_branches_in_100_nm_grains": 43, "lattice_thermal_diffusivity_mm2_per_s": 1.6, "isochoric_heat_capacity_MJ_per_m3_K": 2.98, "heat_carriers": {"median_free_path_nm": 16, "median_speed_km_per_s": 2.6, "median_lifetime_ps": 5.7, "percent_of_heat_capacity_that_carries_half_the_heat": 2.1}, "heat_carriers_along_the_best_direction": {"median_speed_km_per_s": 2.3, "median_lifetime_ps": 5.7, "percent_of_heat_capacity_that_carries_half_the_heat": 1.3}, "heat_carriers_along_the_worst_direction": {"median_speed_km_per_s": 1.4, "median_lifetime_ps": 6.5, "percent_of_heat_capacity_that_carries_half_the_heat": 0.61}, "frequency_below_which_heat_is_carried_cm-1": {"50%": 81, "90%": 159}, "percent_of_heat_by_frequency_cm-1": {"0 to 50": 27, "50 to 75": 18, "75 to 100": 20, "100 to 125": 14, "125 to 150": 10, "150 to 175": 4, "175 to 200": 2, "200 to 225": 2, "over 225": 4}, "percent_of_heat_by_branch": {"1": 14, "2": 14, "3": 22, "4": 6, "5": 14, "6": 12, "7 to 54": 19}, "modes_that_carry_the_most_heat": [{"branch": 3, "at": "q = (1/9, 0, 0)", "equivalent_wavevectors": 6, "frequency_cm-1": 49, "speed_km_per_s": 5.8, "lifetime_ps": 20, "percent_of_heat": 8.1}, {"branch": 3, "at": "q = (1/9, 0, 1/5)", "equivalent_wavevectors": 12, "frequency_cm-1": 56, "speed_km_per_s": 5.1, "lifetime_ps": 7.0, "percent_of_heat": 3.5}, {"branch": 1, "at": "q = (1/9, 0, 1/5)", "equivalent_wavevectors": 12, "frequency_cm-1": 27, "speed_km_per_s": 2.4, "lifetime_ps": 25, "percent_of_heat": 2.8}, {"branch": 2, "at": "q = (1/9, 0, 1/5)", "equivalent_wavevectors": 12, "frequency_cm-1": 30, "speed_km_per_s": 2.9, "lifetime_ps": 14, "percent_of_heat": 2.1}, {"branch": 2, "at": "q = (1/9, 0, 0)", "equivalent_wavevectors": 6, "frequency_cm-1": 26, "speed_km_per_s": 3.1, "lifetime_ps": 18, "percent_of_heat": 2.0}, {"branch": 3, "at": "q = (0, 0, 1/5)", "equivalent_wavevectors": 2, "frequency_cm-1": 27, "speed_km_per_s": 3.9, "lifetime_ps": 35, "percent_of_heat": 1.8}, {"branch": 2, "at": "q = (1/9, 1/9, 0)", "equivalent_wavevectors": 6, "frequency_cm-1": 43, "speed_km_per_s": 3.0, "lifetime_ps": 20, "percent_of_heat": 1.5}, {"branch": 1, "at": "q = (1/9, 0, 2/5)", "equivalent_wavevectors": 12, "frequency_cm-1": 38, "speed_km_per_s": 2.2, "lifetime_ps": 19, "percent_of_heat": 1.4}], "heat_capacity_weighted_anharmonic_linewidth_percent_of_frequency": 2.0, "cubic_forces_at_classical_thermal_displacements_percent_of_harmonic": 20, "four_phonon_percent_of_heat_carrying_phonons_scattering": 8, "tunnelling_percent_of_conductivity": 6}, "structure": {"cell": {"a": 5.168, "c": 9.963}, "sites": [["Ca", "2b", 0, 0, 0], ["Pd", "2c", "1/3", "2/3", 0.25], ["Ir", "2d", "2/3", "1/3", 0.25], ["O", "12i", 0.0092, 0.3691, 0.6434]], "relaxed_in": "r²SCAN", "starting_structure": "a calculated one from the Alexandria database"}, "ground_state": {"method": "r²SCAN", "program": "dft", "energy_above_hull_meV_per_atom": 14, "magnetic_order": "antiferromagnetic"}, "notes_on_the_results": {"notes": ["The conductivity would be 9% higher without four-phonon scattering, and unchanged in the relaxation-time approximation.", "Our own correction for the longest sound waves, which phono3py's mesh samples poorly, gives 9% of the conductivity.", "The grains' walls are taken to scatter every phonon. The conductivity in grains includes 0.31 W/(m K) of tunnelling, which was calculated again with the walls' scattering added to the modes' widths. The values by axis within one grain include tunnelling.", "Tunnelling isn't calculated again for the mean values without four-phonon scattering and with one isotope of each element, but is held at 0.30 W/(m K).", "By the fitted force constants, the lowest optical mode at Γ is 64 cm⁻¹, moving the atoms mostly perpendicular to c, with 50% of its kinetic energy on Ir, 27% on Pd and 23% on O; and the lowest mode of the waves that double the cell, at A, is 44 cm⁻¹, moving the atoms mostly perpendicular to c, with 46% of its kinetic energy on Ir, 25% on Pd and 22% on O. A mode can be low because its atoms are heavy, so these shares needn't show which atom is held most loosely.", "A separate calculation of its harmonic spectrum, by frozen waves, found no imaginary mode at its own wavevectors.", "The remaining notes are on the crystal's structure and ground state.", "Without a U, the gap in r²SCAN of a compound with moments on an open d shell can be several times too narrow."]}, "run_times": {"this_property": ["Drawing of randomly displaced supercells: 2 s on 4 vCPUs (Intel Xeon).", "r²SCAN single point, 82 runs (spin-polarised): from 15 s (54 atoms, 2×2×2 k-mesh) to 68 s (90 atoms, 12 k-points) on 16 vCPUs (AMD EPYC), summing to 46 min.", "PBEsol+U single point, 3 runs (18 atoms, spin-polarised): from 13 s (48 k-points) to 37 s (196 k-points) on 4 vCPUs (AMD EPYC), summing to 86 s.", "PBEsol+U relaxation (18 atoms, 108 k-points, spin-polarised, 5 steps): 16 s on 16 vCPUs (AMD EPYC).", "PBEsol+U single point with band energies, 2 runs (18 atoms, 196 k-points, spin-polarised): 18 s (bands at 15 k-points) and 24 s (bands at 73 k-points) on 16 vCPUs (AMD EPYC).", "PBEsol+U DFPT permittivity and Born charges with their ground state (18 atoms, 196 k-points, further k-points of its own for the field's response, spin-polarised): 83 s on 16 vCPUs (AMD EPYC).", "phono3py and FourPhonon, phonon Boltzmann transport with three-phonon scattering and randomly sampled four-phonon processes, after a fit of force constants to given forces (18 atoms, 405 three-phonon q-points): 4.2 min on 16 vCPUs (AMD EPYC).", "Together these used 14 vCPU-hours."]}}